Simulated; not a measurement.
{"formula": "TaIrSi", "space_group": "F-43m", "property": "phonon spectrum", "method": {"name": "harmonic phonons by finite displacements in r²SCAN", "program": "The DFT code for the forces and phonopy 4.13 for the interpolation, with our own scripts for the force constants and sums", "known_error": "In our tests of r²SCAN on insulators without moments, the highest optical frequency at Γ, without any longitudinal shift, was typically 1.3% from the measured one (91 crystals) and the entropy at 298 K 1.2% (62), with nine in ten within about 6 and 4%, but one soft polar mode was 30% too low."}, "notes": ["The force constants are from frozen waves at 11 distinct wavevectors, on a superlattice that is at least 20 Å across.", "The LO–TO splitting is from Born charges and ε∞ found by perturbation theory with r²SCAN.", "The optical frequencies at Γ are without the shift of the longitudinal modes.", "The sums over the modes are given whether or not the crystal survives to each temperature, and leave out anharmonicity and thermal expansion.", "An instability between the calculated wavevectors could be missed, as could a weak one to a uniform strain.", "The Debye temperature is that of a Debye spectrum with the same mean frequency, and can lie far from the usual one, which rests on the sound waves.", "The dispersion's lines are in the reciprocal axes of the conventional cell, and run from Γ up to the wave that doubles the primitive cell. A point with * is interpolated, which is least sure for the lowest branches, and can make a real mode imaginary. At ζ = 0 the longitudinal modes have their shift for that direction.", "The values leave out spin–orbit coupling.", "The remaining notes are on the crystal's structure and ground state.", "In an intermetallic compound, boride, carbide or silicide of a transition metal, the gap in r²SCAN can be too wide as well as too narrow."], "values": {"has_imaginary_modes": false, "highest_frequency_cm-1": 340, "optical_frequencies_at_gamma_cm-1": [201, 201, 201, 286, 286, 286], "highest_longitudinal_frequency_at_gamma_cm-1": 310, "frequencies_at_zone_boundary_cm-1": {"L": [96, 96, 185, 195, 195, 197, 304, 304, 338], "X": [125, 125, 155, 180, 180, 198, 320, 320, 336]}, "dispersion_cm-1": {"(ζ, 0, 0)": {"ζ = 0": [0, 0, 0, 201, 201, 226, 286, 286, 310], "ζ = 1/4*": [42, 42, 68, 202, 202, 222, 290, 290, 316], "ζ = 1/2": [80, 80, 121, 199, 199, 210, 302, 302, 327], "ζ = 3/4*": [111, 111, 149, 188, 188, 200, 315, 315, 335], "ζ = 1": [125, 125, 155, 180, 180, 198, 320, 320, 336]}, "(ζ, ζ, 0)": {"ζ = 0": [0, 0, 0, 201, 201, 226, 286, 286, 310], "ζ = 1/4": [46, 59, 99, 200, 202, 225, 293, 295, 318], "ζ = 1/2": [87, 112, 155, 190, 195, 208, 304, 315, 334], "ζ = 3/4": [116, 134, 161, 178, 185, 191, 314, 323, 339], "ζ = 1": [125, 125, 155, 180, 180, 198, 320, 320, 336]}, "(ζ, ζ, ζ)": {"ζ = 0": [0, 0, 0, 201, 201, 226, 286, 286, 310], "ζ = 1/8*": [31, 31, 65, 201, 201, 227, 289, 289, 313], "ζ = 1/4*": [61, 61, 120, 201, 201, 226, 296, 296, 321], "ζ = 3/8*": [86, 86, 161, 198, 198, 214, 301, 301, 333], "ζ = 1/2": [96, 96, 185, 195, 195, 197, 304, 304, 338]}}, "density_of_states": {"bin_width_cm-1": 20, "percent_of_modes": [0, 0, 1, 3, 6, 9, 5, 5, 6, 24, 6, 1, 0, 0, 3, 17, 13]}, "mean_frequency_cm-1": 210, "mean_frequency_by_element_cm-1": {"Ta": 165, "Ir": 157, "Si": 307}, "debye_temperature_of_the_mean_frequency_K": 402, "widest_gap_cm-1": 59, "branch_groups": [{"branches": 6, "range_cm-1": [0, 227], "kinetic_energy_percent": {"Ir": 49, "Ta": 48}}, {"branches": 3, "range_cm-1": [286, 340], "kinetic_energy_percent": {"Si": 93}}], "zero_point_energy_meV_per_atom": 39.0, "vibrational_free_energy_meV_per_atom": {"50 K": 39, "100 K": 36, "200 K": 22, "298 K": -3, "600 K": -120, "1000 K": -334}, "vibrational_entropy_J_per_K_mol_atoms": {"50 K": 2.0, "100 K": 7.9, "200 K": 19.6, "298 K": 28.3, "600 K": 44.8, "1000 K": 57.4}, "isochoric_heat_capacity_J_per_K_mol_atoms": {"50 K": 4.7, "100 K": 12.9, "200 K": 20.4, "298 K": 22.7, "600 K": 24.3, "1000 K": 24.7}, "isochoric_specific_heat_at_298_K_J_per_g_K": 0.169, "mean_on_site_force_constant_N_per_m": {"Ta": 323, "Ir": 313, "Si": 159}, "rms_displacement_along_one_axis_at_298_K_Å": {"Ta": 0.051, "Ir": 0.052, "Si": 0.065}, "rms_displacement_along_one_axis_at_0_K_Å": {"Ta": 0.026, "Ir": 0.026, "Si": 0.045}}, "structure": {"cell": {"a": 5.917}, "sites": [["Ta", "4a", 0, 0, 0], ["Ir", "4c", 0.25, 0.25, 0.25], ["Si", "4b", 0.5, 0.5, 0.5]], "relaxed_in": "r²SCAN", "starting_structure": "a calculated one from the Alexandria database"}, "ground_state": {"method": "r²SCAN", "program": "dft", "energy_above_hull_meV_per_atom": 45, "magnetic_order": "none"}, "notes_on_the_results": {"notes": ["The zone's boundary is listed only where a wave doubles the cell. The softest mode there has 57% of its kinetic energy on Ir and 42% on Ta, and moves the atoms mostly across the wavevector. Ir moves furthest.", "The remaining notes are on the crystal's structure and ground state.", "The crystal lies 45 meV per atom above another structure of this formula, a measured one (COD 7222613) in space group Pnma."]}, "run_times": {"this_property": ["r²SCAN single point, 8 runs: from 6 s (3 atoms, 8×8×8 k-mesh) to 27 s (6 atoms, 256 k-points) on 4 vCPUs (Intel Xeon), summing to 2.8 min.", "r²SCAN single point, 29 runs: from 5 s (12 atoms, 128 k-points) to 57 s (24 atoms, 64 k-points) on 16 vCPUs, summing to 15 min.", "r²SCAN DFPT permittivity and Born charges with their ground state (3 atoms, 7×7×7 k-mesh, further k-points of its own for the field's response): 19 s on 4 vCPUs (Intel Xeon).", "phonopy, phonon spectrum and thermal properties from given force constants (3 atoms): 2 s on 4 vCPUs (Intel Xeon).", "phonopy, phonon density of states from given force constants (3 atoms): 3 s on 4 vCPUs (Intel Xeon).", "phonopy, phonon dispersion from given force constants (3 atoms): 1 s on 4 vCPUs (Intel Xeon).", "Together these used 4.2 vCPU-hours."]}}